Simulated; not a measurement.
{"formula": "K2WOCl5", "space_group": "I4mm", "property": "altermagnetism and spin splitting", "method": {"name": "r²SCAN+U+rVV10 (U = 3 eV on W)", "program": "dft", "known_error": "Its classing of a given order agreed with a second analysis for all 137 antiferromagnets in our tests, so it is as sure as the calculated order and structure."}, "notes": ["In the calculated order, spins are opposed in half of the W–W pairs at 6.75 Å and in all at 6.93 Å. The real crystal's pattern can be another.", "The values leave out spin–orbit coupling.", "The remaining notes are on the crystal's structure and ground state.", "The magnetic orders were compared without spin–orbit coupling, which is strong on W, and can change which is lowest.", "r²SCAN+U+rVV10 can choose the wrong magnetic order, or give one to a crystal that really has none.", "A U can give moments to a compound with one d electron that really has none, as it does the metal SrVO₃, and VO₂, whose ions really pair."], "caution": "The crystal's structure or ground state is in some doubt; see the notes after the results.", "structure": {"cell": {"a": 6.925, "c": 9.291}, "sites": [["K", "4b", 0, 0.5, 0], ["W", "2a", 0, 0, 0.2273], ["O", "2a", 0, 0, 0.0436], ["Cl", "2a", 0, 0, 0.4976], ["Cl", "8c", 0.2442, 0.2442, 0.2522]], "relaxed_in": "r²SCAN+U+rVV10 (U = 3 eV on W)", "starting_structure": "a calculated one from the Alexandria database"}, "values": {"is_altermagnet": false, "largest_spin_moment_within_a_sphere_μB": 0.33}, "ground_state": {"method": "r²SCAN+U+rVV10", "program": "dft", "energy_above_hull_meV_per_atom": 0, "magnetic_order": "antiferromagnetic"}, "notes_on_the_results": {"notes": ["It isn't an altermagnet, since a translation takes one spin's atoms to the other's, which makes the two spins' bands the same at every k-point. None of the orders that were searched is one.", "The remaining notes are on the crystal's structure and ground state.", "The gap in r²SCAN+U+rVV10 may be too narrow, but a U on Mo or W can also open a gap in a crystal that is really a metal."]}}